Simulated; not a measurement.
{"film": "amorphous In–Ga oxide (In:Ga = 3:1)", "defect": "one added H", "method": "Plane-wave PAW DFT in VASP 6.6.1, with the potentials In_d, Ga_d_GW, Zn, O and H, at 450 eV, in a periodic amorphous cell of about 72 metal atoms, made self-consistent at the one k-point (¼, ¼, ¼). Each run begins with a rough one in PBEsol, which in a charged cell gives a BRMIX warning, as it starts from neutral atoms. Every run is a single point at a structure that r²SCAN relaxed in our DFT code, in a cell that a learned potential had quenched. A defect's structure is a minimum from a search about one site. It needn't be the lowest there, nor its charge the stable one. The cell has one defect for about 100 O, and a uniform background cancels any charge. Its O are matched to the perfect film's by the least movement, which also names any vacant site, and a distance from the defect is from the nearest of that site and its H. r²SCAN and LAK are meta-GGAs, and HSE06 is a screened hybrid. A shift is a core electron's binding energy, as XPS sees it, less its element's mean in the perfect cell. An initial-state shift has no hole, and is that of the depth of r²SCAN's 1s level, for the metals too. A shift with the hole comes from the cost in total energy of taking an electron from one atom's O 1s, In 3d, Ga 2p or Zn 2p shell and out of the cell, while the valence electrons relax, without spin, and the atoms and the other core electrons are held. That cost less the 1s level's depth is set against its mean over eight O, or two atoms of that metal, drawn at random from the perfect cell, and the difference is added to the initial-state shift. A defect's cell is aligned with the perfect one on the levels of the half of the atoms that lie furthest from the defect. The atoms described are any hydroxyl's O, the nearest metal to any H on metal and, where electrons are trapped, the nearby metal or pair of metals whose spheres gain most s electrons in r²SCAN. Beside an H, those must also match the metals that hold the electrons in our DFT code. If that leaves no O or no metal, the most changed one is added, which is that within 4 Å whose 1s level the defect moves most, up or down. In, Ga and Zn count as bonded to O within 2.65, 2.35 and 2.5 Å, and to H within 2.45, 2.2 and 2.25, and H to O within 1.3.", "film's_making": "The film is modelled by 8 cubic, periodic and stoichiometric cells of 180 atoms, with no surface and no hydrogen of their own. A learned potential cooled each from a melt, at 10 K/ps from 1,900 to 700 K, at no pressure. r²SCAN relaxed the cells to zero pressure, though a cube keeps a shear stress of about 1 GPa, and aged them: it put a vacancy (neutral, and +2) or a proton at each O, or a hydride beside each metal atom, relaxed, undid that and relaxed again, and kept any form that was over 0.04 eV lower with no O–O or metal–metal bond. A wider search can still find lower ones. A sputtered or ALD film isn't made so, and its structure may differ.", "known_errors": "An initial-state shift can have the wrong sign beside a defect: in our first 450 or so defects, r²SCAN's hole added 0.4 to 1.0 eV at a hydroxyl, and took 0.3 to 1.0 eV from a metal with trapped electrons, 0.2 ± 0.1 from a hydride's metal and 0.1 ± 0.2 from an O beside a vacancy. Beside a charged defect that was alone, with no free carriers, the shifts would be roughly 0.2 eV higher for each positive charge and lower for each negative one, which can be 100% of them, and that isn't added. The few drawn atoms leave the zero of the shifts with a hole unsure by about 0.04 eV, or 8% of a shift of 0.5 eV. In five defects' cells, a cutoff of 600 eV or four k-points moved r²SCAN's shifts by at most 0.01 eV, or 2% of their mean size. Between gases, such shifts were within about 5% of those of PySCF with all electrons, though each metal had only two or three gases. No larger cell was tried, and no second code has repeated a film.", "lab_check": "Against hydroxyls' measured O 1s shifts in eight crystalline hydroxides and oxyhydroxides, r²SCAN's were 14% (0.16 eV) off on average, mostly too small, which passes our bar of 25%. LAK's and HSE06's were 12% off. In amorphous InGaZnO₄, ZnGa₂O₄ and ZnAl₂O₄, seven separations of O 1s from a metal's line, less the same in that metal's own oxide, were 92% (0.23 eV) off in r²SCAN, which misses that bar, though the sources themselves scatter by 0.1 to 0.3 eV. The shifts of metal–metal bonds in GaSe and InSe had the right sign and were 33% too small, but are too few for a test. No shift at a vacancy or a hydride was checked.", "series": "XPS shifts: added H atoms in amorphous In–Ga oxide (In:Ga = 3:1)", "cell": {"name": "cell 6, site 169", "atoms_with_no_defect": "In54 Ga18 O108", "side_Å": 13.28, "film's_density_g/cm³": 6.51}, "charge": "−1", "hydrogen_is": "a hydroxyl", "atoms_within_4_Å_of_the_defect_or_described_below,_by_their_numbers_in_this_cell,_xyz_in_Å": "H 180: 0.00 0.00 0.00; O 161: -0.50 -0.69 0.57; O 111: 0.73 1.01 -0.99; In 24: -2.55 -0.03 0.47; In 7: 0.86 -2.41 0.51; O 167: 1.33 -1.78 -1.53; In 12: 2.53 0.03 -1.33; O 169: 2.27 -1.16 1.93; In 13: 1.37 2.89 -0.46; O 89: -1.85 -1.96 -1.92; O 155: -0.10 0.37 3.33; O 90: -0.12 3.26 0.90; O 153: -1.03 0.46 -3.28; In 27: -0.13 -1.56 -3.11; O 99: -3.11 1.36 -1.01; In 40: -0.66 2.30 2.62; O 82: -2.57 1.79 1.73; O 146: 3.34 1.86 -0.57; In 10: -1.64 -1.12 3.34; In 11: -1.80 2.36 -2.53; In 51: -2.61 -3.01 -0.30", "about_this_form": ["Its H is bonded as at charge +1, and metals nearby trap the two further electrons. Except in Ga-rich films with no In, such forms nearly always lie over their site's form at +1 in HSE06, even with the Fermi level at the conduction edge."], "atoms": [{"line": "O 1s of atom 161", "is": "a hydroxyl's O", "neighbours_(and_how_many_O_each_metal_has)": "In at 2.15 Å (3 O), In at 2.20 Å (6 O); H at 1.028 Å", "from_the_defect_Å": 1.03, "in_the_perfect_film": "In at 2.17 Å (6 O), In at 2.22 Å (5 O), In at 2.23 Å (5 O), In at 2.31 Å (6 O)", "moved_from_there_Å": 0.98, "initial-state_shift_in_r²SCAN_eV": 0.33, "of_which_the_change_from_the_perfect_film_eV": 0.05, "shift_with_the_hole_eV": {"r²SCAN": 0.57, "LAK": 0.67, "HSE06": 0.55}}, {"line": "In 3d of atom 24", "is": "a metal with a share of the trapped electrons", "neighbours": "O at 2.10, 2.15 and 2.21 Å; nearest metal In at 3.07 Å", "from_the_defect_Å": 2.59, "in_the_perfect_film": "O at 2.07, 2.16, 2.17, 2.19, 2.24 and 2.53 Å; nearest metal In at 3.15 Å", "moved_from_there_Å": 2.09, "s_electrons_gained_in_r²SCAN": 0.22, "initial-state_shift_in_r²SCAN_eV": 0.74, "of_which_the_change_from_the_perfect_film_eV": 0.69, "shift_with_the_hole_eV": {"r²SCAN": 0.11, "LAK": 0.11, "HSE06": 0.11}}], "other_atoms_within_4_Å": {"columns": "the atom (and its neighbours), its distance from the defect in Å, its initial-state shift in r²SCAN, and the change in that from the perfect film, in eV", "rows": ["O 111 (In2, was In3) 1.59 -0.76 -0.44", "In 7 (6 O) 2.61 0.30 0.13", "O 167 (In4) 2.70 0.13 0.07", "In 12 (5 O) 2.85 -0.20 -0.13", "O 169 (In3Ga, was In3) 3.20 -0.19 -0.13", "In 13 (5 O) 3.23 -0.06 -0.04", "O 89 (In3, was In4) 3.31 -0.25 -0.28", "O 155 (In3Ga, was In3) 3.35 0.42 0.30", "O 90 (In3) 3.39 -0.28 0.18", "O 153 (In4) 3.47 -0.40 -0.11", "In 27 (6 O) 3.49 0.38 -0.12", "O 99 (In4) 3.54 0.40 0.27", "In 40 (5 O) 3.55 0.32 0.49", "O 82 (In4, was In3) 3.58 0.34 0.96", "O 146 (In3Ga) 3.87 -0.08 0.03", "In 10 (4 O, was 5 O) 3.89 0.81 0.56", "In 11 (6 O) 3.90 -0.13 0.15", "In 51 (4 O, was 5 O) 4.00 0.60 0.34"]}, "initial-state_shifts_in_r²SCAN_of_the_cell's_107_O_other_than_a_hydroxyl's": {"mean_change_from_the_perfect_film_of_the_10_within_4_Å_eV": 0.08, "greatest_eV": {"here": 0.79, "at_the_same_sites_in_the_perfect_film": 0.85}, "number_over_+0.8_eV": {"here": 0, "at_the_same_sites_in_the_perfect_film": 3}}, "rough_addition_to_the_shifts_beside_the_defect_if_it_were_alone,_with_no_background_or_free_carriers,_as_a_point_charge_in_the_film's_calculated_static_permittivity_eV": -0.17, "mean_seconds_for_one_hole_on_16_vCPUs,_with_the_last_two_starting_from_r²SCAN's_orbitals": {"the start in PBEsol": 337, "r²SCAN": 516, "LAK": 902, "HSE06": 3338}, "run_times": ["r²SCAN ground state, with core levels and field gradients, in VASP, 2 runs (180 to 181 atoms): 853 to 1,096 s each on 16 vCPUs (AMD EPYC).", "single points with a core hole in r²SCAN, then LAK, then HSE06, in VASP, 2 runs (181 atoms): 4,725 to 5,464 s each on 16 vCPUs (AMD EPYC).", "LAK ground state, with core levels and field gradients, in VASP (181 atoms): 752 s on 16 vCPUs (AMD EPYC).", "HSE06 ground state, with core levels and field gradients, in VASP (181 atoms): 2,500 s on 16 vCPUs (AMD EPYC)."]}